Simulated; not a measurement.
{"formula": "Y2Fe3Al9", "space_group": "Cmcm", "property": "Bader charges", "method": {"name": "r²SCAN, with Bader's analysis of the density", "program": "our DFT code", "known_error": "In our tests on over 100 crystals, our DFT code's and VASP's mean charges of an element differed by 0.01 e in the median, and by about 0.3 e at most, in perchlorates, where our DFT code's match a calculation with all the electrons."}, "notes": ["Sites are numbered by element in the order of the structure's list, and are given only where an element's atoms differ by 0.05 e or more.", "A Bader charge is not an oxidation state: in a salt it's usually smaller, and in an alloy it also counts how the atoms share the space.", "Our own script averages the atoms' charges, and gives any maximum of the density on a bond between two like atoms of a non-metal or metalloid to those atoms.", "Electrons between the atoms, as in an electride, count as an atom's unless the density has a maximum there.", "The remaining notes are on the crystal's structure and ground state.", "r²SCAN puts the magnetic metals Cr, Fe and Co too low in energy beside many of their compounds, so one that has been made can seem unstable, most of all where that element is among its competing phases.", "r²SCAN can give a metal moments that are too large, or that the real one lacks, and can choose the wrong order."], "values": {"mean_charges_e": {"Y": 1.49, "Fe": -2.49, "Al": 0.5}, "charges_of_unlike_sites_e": {"Fe1": -1.97, "Fe2": -2.76, "Al1": -0.11, "Al2": 0.59, "Al3": 0.5, "Al4": 0.61}, "mean_basin_volumes_Å3": {"Y": 15.5, "Fe": 24.4, "Al": 13.7}}, "structure": {"cell": {"a": 12.612, "b": 7.624, "c": 9.447}, "sites": [["Y", "8g", 0.1566, 0.1593, 0.25], ["Fe", "4a", 0, 0, 0], ["Fe", "8e", 0.3252, 0, 0], ["Al", "4c", 0, 0.8621, 0.25], ["Al", "8f", 0, 0.3363, 0.0425], ["Al", "8g", 0.1091, 0.5494, 0.25], ["Al", "16h", 0.1682, 0.1757, 0.5742]], "relaxed_in": "r²SCAN", "starting_structure": "a guess, made by putting other elements into another crystal's structure, and relaxing or resizing it with learned potentials"}, "ground_state": {"method": "r²SCAN", "program": "our DFT code", "energy_above_hull_meV_per_atom": 59, "magnetic_order": "antiferromagnetic"}, "run_times": {"this_property": ["Our DFT code, r²SCAN single point with Bader charges (56 atoms, 96 k-points, spin-polarised): 4.8 min on 16 vCPUs (AMD EPYC)."]}}